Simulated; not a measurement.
{"formula": "Li2GeO3", "space_group": "Cmc2_1", "property": "the electronic and static permittivities, Born charges and optical vibrations at Γ", "method": {"name": "the dielectric response, starting from the crystal as relaxed in BLYP", "program": "our DFT code", "run_in": "BLYP", "as_run": ["Our DFT code calculated the response to a field and the vibrations at Γ by perturbation theory in BLYP, for the relaxed crystal."], "by_quantity": ["birefringence: BLYP, of the electrons alone, at long wavelengths; in size", "refractive index: BLYP, of the electrons alone, at long wavelengths"], "in_general": "Perturbation theory gives the electronic permittivity and, except in most magnets, the Born charges. Where it can't take the ground state's functional, another stands in. Harmonic vibrations give the ions' part. Against measurements, r²SCAN's electronic permittivity was typically 5% off (HSE06's 2%), at worst 31% high or 66% low, and the top frequency 3%. Across 120 crystals, r²SCAN's static permittivity was typically 4% off below 20, and 21% above. Our DFT code gives the electrons' response and force constants. A repeat uses VASP. Our own scripts take slopes where runs give only forces or Berry phases, impose symmetry and sum rules, find the modes, and apply Gonze and Lee's formulas."}, "notes": ["Our DFT code calculated the response to a field and the vibrations at Γ by perturbation theory in BLYP, for the relaxed crystal."], "values": {"electronic_permittivity": 2.99, "static_permittivity": 7.1, "refractive_index": 1.728, "birefringence": 0.046, "lowest_optical_vibration_at_Γ_in_cm⁻¹": 151, "highest_vibration_at_Γ_without_the_longitudinal_shift_in_cm⁻¹": 745, "highest_vibration_at_Γ_with_the_longitudinal_shift_in_cm⁻¹": 835}, "structure": {"cell": {"a": 9.728, "b": 5.561, "c": 4.987}, "sites": [["Li", "8b", 0.1764, 0.1559, 0], ["Ge", "4a", 0, 0.3211, 0.4846], ["O", "4a", 0, 0.3661, 0.8531], ["O", "8b", 0.1536, 0.1811, 0.3926]], "relaxed_in": "BLYP", "starting_structure": "a measured one from the Crystallography Open Database"}, "notes_on_the_results": {"notes": ["Electronic permittivity ε∞, with the ions held: 2.93 along a, 2.94 along b and 3.09 along c, with a mean of 2.99. Well below the gap and above the vibrations, the mean gives a refractive index of 1.728, and the birefringence is 0.046.", "Born charges in e, as means over directions: Li +1.05, Ge +3.01 (principal values +2.71, +2.97 and +3.35), O1 −1.84 (principal values −2.80, −1.54 and −1.16), O2 −1.64 (principal values −2.02, −1.46 and −1.43). For a shift and a field along c they are +1.03, +3.35, −2.44 and −1.48.", "Static permittivity, with the ions free and the cell held: 6.53 along a, 6.65 along b and 8.26 along c, with a mean of 7.15. Of the 4.16 that the ions add to the mean, 0.76 comes from the vibration at 311 cm⁻¹ (kinetic energy 61% Li, 24% O and 15% Ge), 0.51 from that at 329 cm⁻¹ (85% Li and 14% O) and 0.45 from that at 450 cm⁻¹ (72% Li and 28% O). The lowest vibration that adds 0.1 or more is at 230 cm⁻¹ (80% O and 19% Li), and adds 0.22. The polar vibrations' mean frequency, weighted by what each adds and taken over inverse squares, is 365 cm⁻¹.", "Optical vibrations at Γ, without the longitudinal shift, run from 151 to 745 cm⁻¹, and number 33. The lowest one's kinetic energy is 62% Ge and 32% O, and the highest one's 91% O. With the field that a long polar wave brings, the highest frequency in any direction is 835 cm⁻¹, and that vibration's kinetic energy is 75% O and 19% Ge."]}, "run_times": {"this_calculation": ["Our DFT code, BLYP DFPT Γ-point phonons, permittivity and Born charges with their ground state (12 atoms, 72 k-points, 288-point k-mesh for the field's response in a reduced basis): 58 s on 16 vCPUs (Intel Xeon)."]}}